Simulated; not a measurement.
{"property": "capture of carriers at a defect's level", "host": "α-Al₂O₃", "formula": "Al2O3", "space_group": "R-3c", "defect": "Ga on a site of Al next to an interstitial O", "symbol": "Ga_Al–O_i", "level": "(0/-1)", "method": "Every value is calculated by DFT, and not measured, in our plane-wave PAW DFT code. Each is under its method's name: the screened hybrid HSE06; DD-r²SCAN, which is r²SCAN with a share of 1/ε∞ = 0.322 of unscreened exact exchange; the middle-range hybrid HISS; or plain r²SCAN, whose gap is too narrow. The cell has 190 sites, on r²SCAN's lattice, with one mean-value k-point and smooth cutoffs centred on 510 eV (HSE06 and HISS) and 540 eV (DD-r²SCAN and r²SCAN). Each charge's start came from a search of many sites, shapes and spins in r²SCAN and HSE06, on an earlier build. HSE06 relaxed those starts. To find two states that a downhill path joins, one charge's structure is then given the other charge and relaxed. Each method relaxed both states at those spins, and followed each along the line through the minima, with closed shells kept unpolarised. Lower electronic states were searched for at both minima's structures, and not at the other points. The points take a looser SCF tolerance than the default, which moved a test's energy by under 0.2 meV. Where the carrier leaves its orbital on the defect, the difference of the two curves is extended as a straight line. Levels have Kumagai and Oba's correction (Phys. Rev. B 89, 195205), and count from that method's own band edges. The ions beyond the cell are added, as a second vibration that a point charge displaces, to the relaxation energies, Huang–Rhys factors, light, barriers and cross-sections. Cross-sections follow Alkauskas, Yan and Van de Walle (Phys. Rev. B 90, 075202), on each method's anharmonic curves. All take HSE06's electron–phonon coupling with the bands within 26 meV of the edge, uncorrected for the cell's charge, and a point charge's Sommerfeld factor at HSE06's harmonic mean mass. That analysis is by our own code. There is no spin–orbit coupling, dispersion term, vibrational entropy or narrowing of the gap by vibrations.", "lab_check": {"result": "This kind missed most of the marks that were set before it was compared with measurements. Only its levels passed. The figures are HSE06's, mostly for Si, Ge and GaN, and no gate oxide or silicon nitride was checked.", "levels": "Passed in HSE06 and DD-r²SCAN, and missed in the other two. 55 of 57 were found, and missed by 0.13 eV on average (10% of the gap), and by up to 0.67. DD-r²SCAN's missed by 0.13, HISS's by 0.18 and r²SCAN's by 0.28. Differences within a host missed by 0.14 eV, which is 90% of their mean size, though those over 0.2 eV had the right sign in 93% of pairs. The only three in oxides (Ga₂O₃ and ZnO) were all about 0.4 eV too shallow (34 to 71% of their depth). HSE06's gaps of GaN and AlN are 8% too narrow, and the other hybrids' 5 to 16% too wide. Oxides' gaps may be further off.", "relaxation_energies": "Missed. 20 were too large by 0.17 eV on average (53% of the measured mean), as an offset and not a factor, and the other hybrids' were larger still. In GaN about 0.07 eV of that comes from how the measured ones are defined. Changes within a host were good to 28%, and those over 0.1 eV had the right sign in 96% of pairs. Ten phonon energies were 37% too low, largely as they leave out the ions beyond the cell.", "light": "Missed. All 16 energies were too low, by 0.45 eV on average (17%; DD-r²SCAN's missed by 12% and HISS's by 11%) and by up to 1.3 in ZnO, though changes over 0.2 eV within a host all had the right sign. Ten widths in GaN were within 11% on average, but their order was unreliable.", "cross_sections": "Missed badly. 30 of 44 got a value. The 16 that release under three times their relaxation energy were off by a median factor of 10, and by up to 10⁵. The other 14 were off by a median factor of about 6,000, and by up to 10¹⁰ or more, nearly all too low, as were all 7 at attractive centres.", "barriers": "Missed. The cross-sections' own had a value for only 11, which missed by 0.02 eV on average, or as much as their size. Of the 16 classical barriers on the curves, 8 were under 0.1 eV, and the rest were 0.12 to 2.3 eV. So a high barrier or a small cross-section here doesn't show that the real capture is slow."}, "known_error": "A random sample, of 69 levels of 25 defects, was repeated in HSE06 in a cell about twice as large, at one k-point. In gaps over 2 eV the levels moved by 0.3% of the gap on average, the relaxation energies by 1.5% of their mean and the barriers by 5% of theirs. In narrower gaps those were 1.3%, 7% and 27%, the last mostly in a few cases. Cross-sections typically moved under twofold, but at worst by over 10⁵ (in Ge). By the later, fuller set of those repeats, about one in nine distances between the minima, and one in seven Huang–Rhys factors, moved by 10% or more. Searching 26 crossings in all coordinates changed their barriers by about 20% of their mean, and lowered 5 by over 0.1 eV. In a small cell, VASP's HSE06 repeated 172 sums of the two relaxation energies to 0.3% of their mean in the wider gaps, and to 0.5% in the narrower. In one more it ended in another electronic state, and was 55% higher. A barrier that rests on an extended curve is rough. Searching 61 defects again, with three times the random moves, found a lower state at 7 of their 183 stable charges (4%).", "definitions": "Q is the mass-weighted distance along the straight line from the higher charge's minimum (x = 0) to the lower's (x = 1). A charge's relaxation energy is its energy at the other's structure above its own minimum. Its phonon energy is from the cell's curvature along Q about that minimum, and its Huang–Rhys factor counts the phonons in its relaxation. A barrier on the curves is the least classical energy at which the two states meet, with the carrier at its band's edge. Tunnelling or a crossing off the line can make a real activation energy far lower, and a repulsive centre's field adds to it. Marcus's is (released − λ)²/4λ, for the mean relaxation energy λ, where the two are within twofold. A capture is inverted if it releases more than the final charge's relaxation energy. Light's energies are vertical ones, between the level and that band's edge. They're given where they lie in the gap and both charges keep the carrier on the defect, and don't show that it glows. A width is at half height, for a Gaussian. It takes one vibration along the line for all those in the cell, and so is narrower than they would give wherever soft and stiff ones both take part. A cross-section is for direct capture by many phonons alone, into one final structure, and is the coefficient over √(3kT/m), with the density-of-states mass. It leaves out capture through excited or hydrogen-like states, other vibrations, Auger capture and light, so a real one can be far larger. The carrier is taken to be in its band, though many oxides trap holes by themselves. A host's atom between the sites, with an empty site beside it, has sometimes just swung aside by about 1 Å, with its bonds whole. A small v is a vacancy.", "notes_with_values_in_HSE06_unless_they_name_another_method": ["Some of these results are doubtful; see the notes after them."], "band_gap_eV": {"HSE06": 8.11, "DD-r²SCAN": 10.15, "HISS": 9.45, "r²SCAN": 7.15}, "level_above_valence_band_eV": {"HSE06": 4.58, "DD-r²SCAN": 5.61, "HISS": 5.33, "r²SCAN": 3.58}, "distance_between_the_minima_u½Å": {"HSE06": 2.84, "DD-r²SCAN": 2.89, "HISS": 2.91, "r²SCAN": 2.79}, "longest_move_of_an_atom_Å": {"HSE06": 0.35, "DD-r²SCAN": 0.35, "HISS": 0.36, "r²SCAN": 0.34}, "part_of_each_relaxation_energy_from_ions_beyond_the_cell_eV": 0.39, "states": [{"charge": 0, "net_spin_μB": 0, "structure_in_HSE06": "One Ga lies on a 6-fold site of Al, with 6 O at 1.90 to 2.08 Å. One O lies 0.75 Å from a 4-fold site of O, with 1 O at 1.43 Å and 2 Al at 1.85 to 1.93 Å. Those two atoms are 2.73 Å apart.", "relaxation_energy_eV": {"HSE06": 3.13, "DD-r²SCAN": 3.44, "HISS": 3.56, "r²SCAN": 2.68}, "phonon_energy_meV": {"HSE06": 61, "DD-r²SCAN": 62, "HISS": 63, "r²SCAN": 58}, "Huang_Rhys_factor": {"HSE06": 49.0, "DD-r²SCAN": 53.0, "HISS": 54.0, "r²SCAN": 43.0}}, {"charge": -1, "net_spin_μB": 1, "structure_in_HSE06": "One O lies between the sites, with 3 Al at 1.85 to 2.05 Å, 3 O at 1.86 to 2.35 Å and 1 Ga at 2.30 Å. One Ga lies on a 6-fold site of Al, with 7 O at 1.90 to 2.30 Å. Those two atoms are 2.30 Å apart. Of the host's other atoms, these have drawn apart: Al–O from 1.97 to 2.73 Å.", "relaxation_is_a_rough_one_from_an_extended_curve_in": "HSE06, DD-r²SCAN, HISS and r²SCAN", "relaxation_energy_eV": {"HSE06": 4.61, "DD-r²SCAN": 4.95, "HISS": 5.12, "r²SCAN": 4.17}, "phonon_energy_meV": {"HSE06": 63, "DD-r²SCAN": 65, "HISS": 65, "r²SCAN": 61}, "Huang_Rhys_factor": {"HSE06": 70.0, "DD-r²SCAN": 74.0, "HISS": 76.0, "r²SCAN": 66.0}}], "electron_capture": {"reaction": "Ga_Al–O_i(0) + e⁻ → Ga_Al–O_i(-1)", "centre": "neutral", "energy_released_eV": {"HSE06": 3.54, "DD-r²SCAN": 4.54, "HISS": 4.12, "r²SCAN": 3.57}, "barrier_rests_on_an_extended_curve_in": "HSE06, DD-r²SCAN, HISS and r²SCAN", "barrier_on_the_curves_eV": {"HSE06": 0.06, "DD-r²SCAN": 0.01, "HISS": 0.04, "r²SCAN": 0.02}, "Marcus's_barrier_eV": {"HSE06": 0.01, "DD-r²SCAN": 0.01, "HISS": 0.0, "r²SCAN": 0.0}, "absorbed_light_that_frees_the_carrier_eV": {"HSE06": 6.67, "DD-r²SCAN": 7.98, "HISS": 7.68, "r²SCAN": 6.25}, "direct_multiphonon_cross_section_at_300_K_cm²": {"HSE06": 1e-16, "DD-r²SCAN": 4.4e-16, "HISS": 1.5e-16, "r²SCAN": 3.1e-16}, "its_range_among_the_hybrids_in_decades": 0.6, "in_HSE06": {"coupling_eV_per_u½Å": 0.012, "coupling_taken_at": "Ga_Al–O_i(-1)", "Sommerfeld_factor_at_300_K": 1.0, "coefficient_at_300_K_cm³_per_s": 1.9e-09, "cross_section_cm²": {"150 K": 1.2e-16, "450 K": 1e-16}, "its_activation_energy_near_300_K_eV": 0.0}}, "hole_capture": {"reaction": "Ga_Al–O_i(-1) + h⁺ → Ga_Al–O_i(0)", "centre": "attractive", "energy_released_eV": {"HSE06": 4.58, "DD-r²SCAN": 5.61, "HISS": 5.33, "r²SCAN": 3.58}, "Marcus's_barrier_eV": {"HSE06": 0.03, "DD-r²SCAN": 0.12, "HISS": 0.06, "r²SCAN": 0.0}, "emitted_light_eV": {"HSE06": 1.44, "DD-r²SCAN": 2.16, "HISS": 1.77, "r²SCAN": 0.9}, "its_width_at_0_K_eV": {"HSE06": 0.84, "DD-r²SCAN": 0.91, "HISS": 0.92}, "doubts_on_the_cross_section": "In r²SCAN the curves cross close to the minimum at which the coupling was taken, where a coupling that is linear in the move vanishes, so the cross-section may be off tenfold or more, mostly by being too small. An attractive centre often captures much faster through its hydrogen-like states.", "direct_multiphonon_cross_section_at_300_K_cm²": {"HSE06": 1.7e-18, "DD-r²SCAN": 6.9e-21, "HISS": 3.5e-19, "r²SCAN": 2.9e-17}, "its_range_among_the_hybrids_in_decades": 2.4, "in_HSE06": {"coupling_eV_per_u½Å": 0.013, "coupling_taken_at": "Ga_Al–O_i(-1)", "Sommerfeld_factor_at_300_K": 15.0, "coefficient_at_300_K_cm³_per_s": 1.4e-11, "cross_section_cm²": {"150 K": 2e-18, "450 K": 2.6e-18}, "its_activation_energy_near_300_K_eV": 0.01}}, "agreement_between_methods": {"the_level_lies": {"in the gap's upper half": "HSE06, DD-r²SCAN, HISS and r²SCAN"}, "the_lower_barrier_on_the_curves_is": {"the electron's": "HSE06, DD-r²SCAN, HISS and r²SCAN"}, "the_electron's_capture_is": {"not inverted": "HSE06, DD-r²SCAN, HISS and r²SCAN"}, "the_hole's_capture_is": {"inverted": "HSE06, DD-r²SCAN, HISS and r²SCAN"}, "range_of_λ_among_the_hybrids_as_percent_of_its_mean": 11}, "atoms_in_HSE06": {"orbital_that_takes_the_carrier": "By Löwdin's projections at x = 0.5 and one k-point, which can make like atoms differ, it has 44% on O2 (mostly p) and 44% on O1 (mostly p), and 1% on the half of the atoms that is furthest from the defect.", "bonds_and_near_distances_that_change_most_Å_from_0_to_-1": ["O1–O2 1.429 → 1.862", "O1–Ga1 2.726 → 2.304", "O2–Al1 2.254 → 1.978", "O1–Al3 2.297 → 2.049", "Al1–O10 1.882 → 2.063", "Al3–O11 1.882 → 2.054"], "columns": "atom | place at x = 0, in Å from the defect's middle | move to x = 1, in Å | moments at x = 0 and 1, in μB | Bader charges likewise", "nearest_atoms": ["O1 | 0.41 0.40 1.24 | -0.10 -0.02 -0.33 | 0.00 0.41 | -0.91 -1.32", "Ga1 | -0.41 -0.40 -1.24 | 0.04 0.03 0.07 | 0.00 0.01 | 2.04 2.04", "O2 | 0.39 1.50 2.14 | -0.07 -0.02 0.27 | 0.00 0.45 | -0.91 -1.31", "Al1 | -0.46 -0.54 2.57 | 0.09 0.17 -0.10 | 0.00 0.01 | 2.59 2.59", "O3 | -1.36 -1.83 -0.43 | 0.01 0.01 0.00 | 0.00 0.00 | -1.61 -1.61", "O4 | 1.35 -0.58 -0.54 | 0.09 -0.04 -0.09 | 0.00 0.04 | -1.60 -1.59", "O5 | -1.21 1.17 -0.49 | -0.09 0.02 -0.10 | 0.00 0.01 | -1.61 -1.60", "Al2 | 2.02 0.92 0.33 | -0.04 -0.02 -0.01 | 0.00 0.00 | 2.59 2.58", "O6 | 0.32 0.88 -2.66 | 0.00 0.00 0.01 | 0.00 0.00 | -1.65 -1.65", "O7 | -1.89 -0.42 -2.65 | 0.00 -0.01 -0.01 | 0.00 0.00 | -1.65 -1.67", "O8 | 0.34 -1.69 -2.67 | 0.00 -0.01 -0.01 | 0.00 0.00 | -1.66 -1.67", "Al3 | -0.47 2.48 0.84 | 0.08 -0.18 0.07 | 0.00 0.01 | 2.59 2.59", "O9 | 1.28 2.50 3.96 | 0.05 0.03 0.07 | 0.00 0.04 | -1.71 -1.70", "O10 | -1.14 -1.71 3.88 | 0.00 0.03 -0.01 | 0.00 0.00 | -1.73 -1.72", "O11 | -1.14 3.66 -0.47 | 0.00 -0.03 0.00 | 0.00 0.00 | -1.73 -1.72"]}, "curves_in_HSE06": {"columns": "x | Q in u½Å | the cell's energy in eV above its own minimum, of Ga_Al–O_i(0) | of Ga_Al–O_i(-1). Brackets mark a point that the curve leaves out, as one charge's electrons are changing their state there or before it, and a dash one that wasn't obtained.", "points": ["-0.81 | -2.31 | 2.578 | (6.485)", "-0.60 | -1.70 | 1.399 | (5.306)", "-0.40 | -1.13 | 0.609 | (4.511)", "-0.21 | -0.59 | 0.159 | (4.048)", "0.00 | 0.00 | 0.000 | (3.800)", "0.25 | 0.71 | 0.212 | 2.399", "0.50 | 1.42 | 0.797 | 1.041", "0.75 | 2.13 | 1.668 | 0.251", "1.00 | 2.84 | 2.738 | 0.000", "1.18 | 3.37 | 3.602 | 0.128", "1.40 | 3.99 | 4.645 | 0.585", "1.63 | 4.64 | 5.745 | 1.379", "1.89 | 5.36 | (7.008) | 2.566"]}, "host_crystal": {"primitive_cell_Å": ["-4.7596 0.0000 0.0000", "2.3798 -4.1219 0.0000", "-2.3798 1.3740 4.3321"], "supercell_matrix": [[-2, -3, -1], [0, 2, -1], [3, 0, -1]], "nearest_image_Å": 12.7, "means_over_directions_in_r²SCAN": {"optical_permittivity": 3.1, "static_permittivity": 10.1, "mean_longitudinal_optical_phonon_meV": 108}, "masses_of_one_band_and_valley_in_HSE06": {"electron": {"density_of_states": 0.38, "harmonic_mean": 0.38}, "hole": {"density_of_states": 2.1, "harmonic_mean": 0.9}}}, "notes_on_the_results": {"notes_with_values_in_HSE06_unless_they_name_another_method": ["At the other charge's structure Ga_Al–O_i(0) has a lower electronic state than the one whose values are given: by 0.09 eV in DD-r²SCAN (net spin 0 μB).", "In Ga_Al–O_i(0) the parts have moved apart.", "Ga_Al–O_i(-1) is never the lowest charge (a negative U), by at least 0.37 eV: 0 and -2 are equal at 4.16 eV from the valence band's edge."]}, "run_times": ["HSE06 relaxation and search for lower electronic states in our DFT code, 3 runs (191 atoms): 22 to 25 s each on one H100.", "HSE06 in our DFT code: both charges' relaxations, the points of both curves, and the searches for lower electronic states (191 atoms): 164 s on one H100.", "HSE06 relaxation of the perfect supercell, and band edges in the primitive cell, in our DFT code (190 atoms): 22 s on one H200.", "HSE06 electron–phonon couplings with the band edges in our DFT code (191 atoms): 108 s on one H100.", "DD-r²SCAN in our DFT code: both charges' relaxations, the points of both curves, and the searches for lower electronic states (191 atoms): 231 s on one H100.", "DD-r²SCAN relaxation of the perfect supercell, and band edges in the primitive cell, in our DFT code (190 atoms): 14 s on one H200.", "HISS in our DFT code: both charges' relaxations, the points of both curves, and the searches for lower electronic states (191 atoms): 253 s on one H100.", "HISS relaxation of the perfect supercell, and band edges in the primitive cell, in our DFT code (190 atoms): 28 s on one H200.", "r²SCAN in our DFT code: both charges' relaxations, the points of both curves, and the searches for lower electronic states (191 atoms): 685 s on 32 vCPUs (AMD EPYC 9755).", "r²SCAN relaxation of the perfect supercell, and band edges in the primitive cell, in our DFT code (190 atoms): 12 s on 32 vCPUs (AMD EPYC)."]}